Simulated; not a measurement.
{"material": "amorphous Ga₂O₃ on GaSb", "family": "amorphous insulators on silicon, germanium and other cubic channels", "design": {"channel": "GaSb", "host": "Ga", "guest": null, "share": 0.3, "nitrogen": 0}, "what": "one periodic stack of amorphous Ga₂O₃ and GaSb(001), with two interfaces", "formula": "Ga122O123Sb40", "method": "A stack is periodic, with two abrupt interfaces on GaSb(001), and has no native oxide, interlayer, hydrogen or fixed charge. Both of the channel's faces end in Ga. The insulator has just enough extra anions to take the electrons of the faces' cut bonds. The insulator was melted and quenched between the faces by the learned potential PET-MAD, with every mass set to 25 u, under restraints that keep the channel whole, its back bonds free of anions, the anions apart and the film unpolarised. Then r²SCAN relaxed it for up to about eight steps at one k-point, with the channel's inner planes held, and lined up the two sides by the potentials at their atoms. The insulator's edges are medians over 6 cells of the glass alone, which PET-MAD quenched and r²SCAN relaxed. They are from PBE0 with 1/ε∞ of exact exchange, in one snapshot of PET-MAD's zero-point and 300 K vibrations. The channel's edges are HSE06's at r²SCAN's lattice, with the valence edge raised as spin–orbit coupling raises r²SCAN's. The code is our DFT code, but for the channel's lattice and spin–orbit shift and the glass's ε∞, which are VASP's.", "check_against_measurements": {"summary": "This method failed its check, against internal photoemission from one group on 12 channels and photoemission from seven groups on silicon. Between channels, a change in the insulator's conduction edge over the channel's valence edge was 0.68 eV off (root mean square), where 0.5 was allowed and predicting no change gives 0.70. A change of insulator was 0.69 eV off for electrons, against 0.64, and 0.87 for holes, against 0.92. Without silica, both were about twice as far off as predicting no change. Against internal photoemission, the conduction edges of insulators other than silica lay 0.5 eV too low on silicon, on average, and 0.5 eV too high on germanium. Barriers for holes were 0.7 eV too high on average, and Al₂O₃'s and HfO₂'s on silicon 0.9 to 2.3 eV too high. Nine of the alloy channels weren't compared, SiGe among them. The channel's gap, which the barrier for electrons subtracts, is unchecked, as are the density, the permittivity and the bonds.", "properties": {}}, "caveats": ["The potential feels no long-range field, and it sets where the ions near the interface end up, and so the interface's dipole. Melting eight pairs again in r²SCAN moved their mean barriers by up to 0.7 eV, and the standard errors leave that out.", "A stack has a gap if r²SCAN gives it over 0.3 eV at its one k-point. The others are averaged in, and the mean is unsound if they are the majority.", "By our own rule, a cell is partly crystallised if its cations' strongest Bragg peak is over half a perfect crystal's. Glassy ones have 0.15 to 0.4 of it, and some lie between.", "The hybrid's gaps of these glasses can miss those of real films by about 2 eV either way. Silica's is 9.9 eV against a measured 8.9 (Afanas'ev and Stesmans, 2000)."], "this_stack": {"electron_barrier_ev": -0.233, "hole_barrier_ev": 4.403, "r2scan_gap_at_one_k_point_ev": 0.094}, "mean_of_all_stacks": {"electron_barrier_ev": -0.024, "hole_barrier_ev": 4.194, "percent_with_a_gap": 70.0}, "partly_crystallised": false, "strongest_bragg_peak_of_the_cations": 0.19, "mean_atom_of_the_channel_faces": {"bonds_to_insulator_anions": 2.188, "bonds_to_insulator_cations": 0.312, "bonds_along_the_face": 0.0, "share_with_under_four_bonds": 0.0}, "largest_force_left_ev_angstrom": 0.037, "quench_ps": 14.7, "structure_from_learned_potential": {"lattice_angstrom": [[12.272, 0.0, 0.0], [0.0, 12.272, 0.0], [0.0, 0.0, 34.195]], "sites_fractional": [["Ga", 0.0041, 0.0599, 0.4685], ["Ga", 0.2509, 0.1991, 0.4539], ["Ga", 0.0272, 0.515, 0.4419], ["Ga", 0.1933, 0.7412, 0.4539], ["Ga", 0.5213, 0.019, 0.4679], ["Ga", 0.7172, 0.2404, 0.4503], ["Ga", 0.536, 0.5164, 0.4472], ["Ga", 0.7416, 0.7217, 0.4494], ["Sb", 0.1413, 0.3592, 0.4072], ["Sb", 0.3902, 0.1094, 0.4052], ["Sb", 0.1036, 0.8817, 0.405], ["Sb", 0.3699, 0.6306, 0.4133], ["Sb", 0.6188, 0.3692, 0.399], ["Sb", 0.8701, 0.1236, 0.4103], ["Sb", 0.6192, 0.8731, 0.4121], ["Sb", 0.881, 0.6241, 0.4009], ["Ga", 0.0006, 0.2493, 0.3619], ["Ga", 0.2479, 0.9927, 0.3619], ["Ga", 0.0039, 0.7533, 0.3575], ["Ga", 0.2573, 0.4992, 0.3629], ["Ga", 0.491, 0.2427, 0.3577], ["Ga", 0.7471, 0.9931, 0.3631], ["Ga", 0.4955, 0.7489, 0.3631], ["Ga", 0.7504, 0.4978, 0.3584], ["Sb", 0.125, 0.125, 0.314], ["Sb", 0.375, 0.375, 0.314], ["Sb", 0.125, 0.625, 0.314], ["Sb", 0.375, 0.875, 0.314], ["Sb", 0.625, 0.125, 0.314], ["Sb", 0.875, 0.375, 0.314], ["Sb", 0.625, 0.625, 0.314], ["Sb", 0.875, 0.875, 0.314], ["Ga", 0.0, 0.0, 0.2692], ["Ga", 0.25, 0.25, 0.2692], ["Ga", 0.0, 0.5, 0.2692], ["Ga", 0.25, 0.75, 0.2692], ["Ga", 0.5, 0.0, 0.2692], ["Ga", 0.75, 0.25, 0.2692], ["Ga", 0.5, 0.5, 0.2692], ["Ga", 0.75, 0.75, 0.2692], ["Sb", 0.125, 0.375, 0.2243], ["Sb", 0.375, 0.125, 0.2243], ["Sb", 0.125, 0.875, 0.2243], ["Sb", 0.375, 0.625, 0.2243], ["Sb", 0.625, 0.375, 0.2243], ["Sb", 0.875, 0.125, 0.2243], ["Sb", 0.625, 0.875, 0.2243], ["Sb", 0.875, 0.625, 0.2243], ["Ga", 0.0, 0.25, 0.1794], ["Ga", 0.25, 0.0, 0.1794], ["Ga", 0.0, 0.75, 0.1794], ["Ga", 0.25, 0.5, 0.1794], ["Ga", 0.5, 0.25, 0.1794], ["Ga", 0.75, 0.0, 0.1794], ["Ga", 0.5, 0.75, 0.1794], ["Ga", 0.75, 0.5, 0.1794], ["Sb", 0.125, 0.125, 0.1346], ["Sb", 0.375, 0.375, 0.1346], ["Sb", 0.125, 0.625, 0.1346], ["Sb", 0.375, 0.875, 0.1346], ["Sb", 0.625, 0.125, 0.1346], ["Sb", 0.875, 0.375, 0.1346], ["Sb", 0.625, 0.625, 0.1346], ["Sb", 0.875, 0.875, 0.1346], ["Ga", 0.9997, 0.9978, 0.0887], ["Ga", 0.2501, 0.2542, 0.0887], ["Ga", 0.9989, 0.5024, 0.0856], ["Ga", 0.2482, 0.7505, 0.0901], ["Ga", 0.5026, 0.0021, 0.0885], ["Ga", 0.7459, 0.257, 0.0883], ["Ga", 0.5015, 0.4976, 0.0931], ["Ga", 0.7492, 0.753, 0.0879], ["Sb", 0.1335, 0.3782, 0.0402], ["Sb", 0.3872, 0.139, 0.0441], ["Sb", 0.1296, 0.8737, 0.044], ["Sb", 0.3748, 0.6183, 0.0505], ["Sb", 0.6144, 0.3818, 0.0454], ["Sb", 0.8701, 0.1247, 0.0464], ["Sb", 0.6274, 0.8826, 0.0419], ["Sb", 0.8708, 0.6331, 0.039], ["Ga", 0.0168, 0.2254, 0.0041], ["Ga", 0.2373, 0.0305, 0.0066], ["Ga", 0.9856, 0.7789, 0.9953], ["Ga", 0.292, 0.4828, 0.9969], ["Ga", 0.4916, 0.2664, 0.9899], ["Ga", 0.7835, 0.9801, 0.9965], ["Ga", 0.4905, 0.7494, 0.007], ["Ga", 0.6904, 0.5482, 0.0026], ["O", 0.6779, 0.9775, 0.631], ["O", 0.3357, 0.1626, 0.5951], ["O", 0.086, 0.6337, 0.7784], ["O", 0.3603, 0.3734, 0.6895], ["Ga", 0.2694, 0.0874, 0.849], ["O", 0.0254, 0.09, 0.6752], ["Ga", 0.6757, 0.4955, 0.7195], ["Ga", 0.5135, 0.2036, 0.8267], ["Ga", 0.3121, 0.7216, 0.7227], ["O", 0.7063, 0.6399, 0.7188], ["O", 0.6295, 0.2724, 0.9683], ["O", 0.686, 0.4379, 0.8288], ["O", 0.8517, 0.0423, 0.7088], ["Ga", 0.6301, 0.1257, 0.5324], ["O", 0.0725, 0.7115, 0.6371], ["Ga", 0.6023, 0.6323, 0.9277], ["Ga", 0.1673, 0.7173, 0.8568], ["Ga", 0.7359, 0.9828, 0.7341], ["Ga", 0.1873, 0.4979, 0.906], ["O", 0.6551, 0.2034, 0.853], ["O", 0.257, 0.1764, 0.6697], ["O", 0.1892, 0.9664, 0.6321], ["O", 0.6084, 0.971, 0.5116], ["O", 0.7953, 0.9265, 0.5583], ["Ga", 0.6213, 0.3694, 0.7815], ["O", 0.8272, 0.2702, 0.8072], ["Ga", 0.1298, 0.282, 0.8785], ["Ga", 0.9423, 0.9073, 0.5525], ["O", 0.4224, 0.2049, 0.9413], ["O", 0.7411, 0.0158, 0.7861], ["O", 0.1089, 0.6211, 0.4708], ["O", 0.8207, 0.1691, 0.6303], ["Ga", 0.2837, 0.1755, 0.7234], ["O", 0.0547, 0.5414, 0.565], ["Ga", 0.102, 0.3135, 0.7808], ["O", 0.5157, 0.0563, 0.8074], ["O", 0.2169, 0.0615, 0.7511], ["O", 0.2166, 0.813, 0.7517], ["Ga", 0.4512, 0.9492, 0.8383], ["Ga", 0.6931, 0.7169, 0.6711], ["O", 0.3033, 0.7846, 0.6731], ["Ga", 0.6256, 0.7598, 0.8567], ["O", 0.409, 0.3339, 0.5557], ["Ga", 0.0829, 0.0719, 0.7803], ["Ga", 0.6903, 0.8606, 0.5293], ["O", 0.4871, 0.3607, 0.8236], ["O", 0.5609, 0.4932, 0.758], ["O", 0.6727, 0.74, 0.5629], ["Ga", 0.4162, 0.0538, 0.9312], ["Ga", 0.0118, 0.6621, 0.5912], ["O", 0.6591, 0.9163, 0.8591], ["Ga", 0.5665, 0.6698, 0.5913], ["O", 0.0499, 0.8484, 0.6893], ["Ga", 0.9405, 0.3239, 0.9202], ["O", 0.1173, 0.305, 0.5412], ["O", 0.6081, 0.0373, 0.713], ["O", 0.9984, 0.4506, 0.4906], ["O", 0.6951, 0.5148, 0.9485], ["O", 0.8313, 0.5856, 0.781], ["O", 0.1524, 0.4064, 0.6875], ["Ga", 0.9876, 0.9722, 0.7082], ["Ga", 0.1158, 0.5294, 0.5166], ["O", 0.061, 0.7942, 0.8302], ["Ga", 0.954, 0.7166, 0.6829], ["O", 0.5664, 0.5256, 0.5761], ["Ga", 0.2362, 0.9683, 0.4963], ["Ga", 0.9647, 0.5689, 0.7557], ["O", 0.8678, 0.6162, 0.6006], ["O", 0.7765, 0.9679, 0.9413], ["O", 0.5407, 0.9859, 0.943], ["O", 0.589, 0.6541, 0.9831], ["O", 0.5577, 0.8032, 0.6781], ["O", 0.3061, 0.9582, 0.8185], ["O", 0.8547, 0.0703, 0.8438], ["Ga", 0.1511, 0.0734, 0.9342], ["O", 0.6226, 0.2925, 0.5623], ["O", 0.9247, 0.2865, 0.9692], ["Ga", 0.6691, 0.3732, 0.934], ["O", 0.0178, 0.9886, 0.5174], ["Ga", 0.7609, 0.5794, 0.8305], ["Ga", 0.2267, 0.5889, 0.7874], ["O", 0.9986, 0.7731, 0.9424], ["O", 0.9185, 0.9158, 0.99], ["O", 0.9356, 0.738, 0.741], ["O", 0.5001, 0.1199, 0.5583], ["O", 0.799, 0.5336, 0.5358], ["Ga", 0.9218, 0.8995, 0.9303], ["Ga", 0.7396, 0.1453, 0.81], ["O", 0.4492, 0.7537, 0.6002], ["Ga", 0.7219, 0.4775, 0.4954], ["Ga", 0.2663, 0.3531, 0.5404], ["O", 0.1242, 0.1274, 0.984], ["Ga", 0.0595, 0.0493, 0.624], ["O", 0.674, 0.5855, 0.4597], ["O", 0.2793, 0.0093, 0.9532], ["O", 0.2971, 0.232, 0.5041], ["O", 0.9971, 0.4178, 0.7676], ["O", 0.8703, 0.6201, 0.8622], ["Ga", 0.572, 0.0436, 0.6572], ["Ga", 0.0693, 0.3293, 0.5922], ["O", 0.5711, 0.4413, 0.4953], ["Ga", 0.2941, 0.9363, 0.7659], ["O", 0.0094, 0.1984, 0.7701], ["O", 0.0257, 0.0141, 0.9131], ["O", 0.2277, 0.8239, 0.4958], ["O", 0.6087, 0.2182, 0.7789], ["O", 0.9534, 0.7574, 0.5535], ["Ga", 0.3567, 0.1211, 0.5382], ["Ga", 0.4057, 0.3445, 0.9206], ["O", 0.4822, 0.8034, 0.8438], ["O", 0.4539, 0.7197, 0.7485], ["O", 0.918, 0.3021, 0.7024], ["O", 0.2495, 0.5621, 0.9503], ["O", 0.2533, 0.4826, 0.5165], ["Ga", 0.3225, 0.3557, 0.8272], ["O", 0.1131, 0.0729, 0.8332], ["O", 0.8268, 0.7754, 0.6663], ["O", 0.5263, 0.1829, 0.6483], ["Ga", 0.4792, 0.2385, 0.5946], ["O", 0.9794, 0.405, 0.6267], ["O", 0.7976, 0.3538, 0.9018], ["O", 0.063, 0.1695, 0.5933], ["O", 0.8816, 0.8709, 0.878], ["Ga", 0.7576, 0.3188, 0.8525], ["O", 0.4507, 0.6298, 0.9085], ["O", 0.8365, 0.8089, 0.8073], ["O", 0.6541, 0.6874, 0.8048], ["O", 0.4905, 0.37, 0.6249], ["Ga", 0.615, 0.4627, 0.6263], ["O", 0.8956, 0.3342, 0.562], ["O", 0.6877, 0.8415, 0.7424], ["Ga", 0.2657, 0.4297, 0.7274], ["O", 0.0212, 0.9456, 0.7612], ["Ga", 0.5131, 0.0868, 0.7525], ["Ga", 0.0607, 0.791, 0.7717], ["O", 0.9875, 0.1886, 0.5001], ["O", 0.213, 0.3636, 0.6052], ["O", 0.7899, 0.3425, 0.4845], ["Ga", 0.7911, 0.0276, 0.6015], ["Ga", 0.9316, 0.326, 0.5086], ["O", 0.6146, 0.1566, 0.4786], ["O", 0.4285, 0.9777, 0.6495], ["O", 0.2785, 0.7511, 0.8922], ["Ga", 0.6503, 0.9244, 0.9164], ["O", 0.6304, 0.6166, 0.6381], ["Ga", 0.5314, 0.4091, 0.5453], ["O", 0.9862, 0.2308, 0.88], ["O", 0.6393, 0.5986, 0.8727], ["O", 0.4309, 0.189, 0.7282], ["Ga", 0.4375, 0.8255, 0.6447], ["O", 0.356, 0.2049, 0.83], ["Ga", 0.8687, 0.4703, 0.5882], ["O", 0.1652, 0.3221, 0.8293], ["Ga", 0.9869, 0.083, 0.8664], ["Ga", 0.3911, 0.6887, 0.8587], ["Ga", 0.4963, 0.3133, 0.6759], ["O", 0.9641, 0.5595, 0.6999], ["O", 0.3852, 0.0194, 0.4953], ["O", 0.4349, 0.943, 0.7451], ["Ga", 0.2495, 0.3285, 0.6536], ["O", 0.7467, 0.388, 0.7484], ["O", 0.3023, 0.3952, 0.8849], ["Ga", 0.8926, 0.1714, 0.6762], ["O", 0.2664, 0.5844, 0.7323], ["O", 0.2196, 0.2919, 0.7483], ["O", 0.2851, 0.4527, 0.7869], ["Ga", 0.5258, 0.6228, 0.7824], ["O", 0.1599, 0.0735, 0.4641], ["O", 0.3782, 0.7827, 0.9746], ["Ga", 0.3347, 0.6897, 0.9382], ["O", 0.393, 0.0324, 0.8786], ["O", 0.6438, 0.7722, 0.9119], ["O", 0.3977, 0.3926, 0.9729], ["O", 0.7562, 0.1329, 0.5614], ["Ga", 0.0942, 0.1464, 0.5389], ["O", 0.9468, 0.9705, 0.6037], ["O", 0.2086, 0.1616, 0.8949], ["Ga", 0.004, 0.4231, 0.6791], ["Ga", 0.8124, 0.6802, 0.5499], ["Ga", 0.7951, 0.9339, 0.8344], ["Ga", 0.7818, 0.7266, 0.7628], ["Ga", 0.546, 0.4799, 0.8562], ["Ga", 0.9227, 0.7508, 0.8493], ["Ga", 0.7644, 0.2677, 0.5875], ["O", 0.6115, 0.4142, 0.6819], ["Ga", 0.882, 0.3196, 0.7572], ["O", 0.0875, 0.386, 0.9153], ["Ga", 0.1629, 0.8269, 0.6537], ["O", 0.4567, 0.577, 0.8281], ["O", 0.7789, 0.7661, 0.4995], ["O", 0.7512, 0.4025, 0.6145], ["O", 0.2791, 0.6952, 0.8193], ["O", 0.5416, 0.3948, 0.9015], ["Ga", 0.3111, 0.0676, 0.6343], ["O", 0.2152, 0.0514, 0.5422], ["O", 0.1345, 0.5769, 0.8671], ["Ga", 0.5388, 0.8386, 0.73]]}, "structure_after_r2scan": {"lattice_angstrom": [[12.272, 0.0, 0.0], [0.0, 12.272, 0.0], [0.0, 0.0, 34.195]], "sites_fractional": [["Ga", 0.9957, 0.073, 0.4688], ["Ga", 0.2413, 0.2041, 0.449], ["Ga", 0.021, 0.5188, 0.4411], ["Ga", 0.1871, 0.7486, 0.4522], ["Ga", 0.5083, 0.0208, 0.4643], ["Ga", 0.7102, 0.2456, 0.4483], ["Ga", 0.5291, 0.5237, 0.4455], ["Ga", 0.7388, 0.7263, 0.4471], ["Sb", 0.1357, 0.3642, 0.4065], ["Sb", 0.3853, 0.1118, 0.4035], ["Sb", 0.0971, 0.8864, 0.403], ["Sb", 0.3643, 0.6365, 0.4132], ["Sb", 0.6127, 0.3746, 0.3982], ["Sb", 0.8656, 0.1303, 0.4105], ["Sb", 0.6155, 0.8747, 0.4113], ["Sb", 0.8781, 0.6272, 0.4], ["Ga", 0.9986, 0.2498, 0.3613], ["Ga", 0.2452, 0.9905, 0.3605], ["Ga", 0.0036, 0.7524, 0.3563], ["Ga", 0.2571, 0.5011, 0.3624], ["Ga", 0.4915, 0.2433, 0.3567], ["Ga", 0.7466, 0.9936, 0.3631], ["Ga", 0.4941, 0.7487, 0.3624], ["Ga", 0.7499, 0.4979, 0.358], ["Sb", 0.125, 0.125, 0.314], ["Sb", 0.375, 0.375, 0.314], ["Sb", 0.125, 0.625, 0.314], ["Sb", 0.375, 0.875, 0.314], ["Sb", 0.625, 0.125, 0.314], ["Sb", 0.875, 0.375, 0.314], ["Sb", 0.625, 0.625, 0.314], ["Sb", 0.875, 0.875, 0.314], ["Ga", 0.0, 0.0, 0.2692], ["Ga", 0.25, 0.25, 0.2692], ["Ga", 0.0, 0.5, 0.2692], ["Ga", 0.25, 0.75, 0.2692], ["Ga", 0.5, 0.0, 0.2692], ["Ga", 0.75, 0.25, 0.2692], ["Ga", 0.5, 0.5, 0.2692], ["Ga", 0.75, 0.75, 0.2692], ["Sb", 0.125, 0.375, 0.2243], ["Sb", 0.375, 0.125, 0.2243], ["Sb", 0.125, 0.875, 0.2243], ["Sb", 0.375, 0.625, 0.2243], ["Sb", 0.625, 0.375, 0.2243], ["Sb", 0.875, 0.125, 0.2243], ["Sb", 0.625, 0.875, 0.2243], ["Sb", 0.875, 0.625, 0.2243], ["Ga", 0.0, 0.25, 0.1794], ["Ga", 0.25, 0.0, 0.1794], ["Ga", 0.0, 0.75, 0.1794], ["Ga", 0.25, 0.5, 0.1794], ["Ga", 0.5, 0.25, 0.1794], ["Ga", 0.75, 0.0, 0.1794], ["Ga", 0.5, 0.75, 0.1794], ["Ga", 0.75, 0.5, 0.1794], ["Sb", 0.125, 0.125, 0.1346], ["Sb", 0.375, 0.375, 0.1346], ["Sb", 0.125, 0.625, 0.1346], ["Sb", 0.375, 0.875, 0.1346], ["Sb", 0.625, 0.125, 0.1346], ["Sb", 0.875, 0.375, 0.1346], ["Sb", 0.625, 0.625, 0.1346], ["Sb", 0.875, 0.875, 0.1346], ["Ga", 0.9983, 0.9979, 0.0888], ["Ga", 0.25, 0.2551, 0.0887], ["Ga", 0.997, 0.5038, 0.0857], ["Ga", 0.2459, 0.752, 0.0901], ["Ga", 0.5014, 0.0033, 0.0885], ["Ga", 0.7449, 0.2573, 0.0884], ["Ga", 0.5004, 0.4982, 0.0924], ["Ga", 0.7491, 0.753, 0.0873], ["Sb", 0.1323, 0.3797, 0.04], ["Sb", 0.3845, 0.1387, 0.0429], ["Sb", 0.1259, 0.8732, 0.0426], ["Sb", 0.371, 0.6184, 0.0498], ["Sb", 0.6129, 0.3816, 0.0437], ["Sb", 0.8679, 0.1243, 0.0456], ["Sb", 0.6252, 0.883, 0.0412], ["Sb", 0.8687, 0.6321, 0.0369], ["Ga", 0.013, 0.2298, 0.0046], ["Ga", 0.2317, 0.0316, 0.0067], ["Ga", 0.9852, 0.7762, 0.9931], ["Ga", 0.2875, 0.4836, 0.9962], ["Ga", 0.4874, 0.2679, 0.9894], ["Ga", 0.7796, 0.9801, 0.9961], ["Ga", 0.4869, 0.7496, 0.007], ["Ga", 0.6881, 0.5489, 0.0012], ["O", 0.67, 0.9889, 0.6295], ["O", 0.33, 0.1683, 0.5934], ["O", 0.0784, 0.6368, 0.7764], ["O", 0.3558, 0.3775, 0.6928], ["Ga", 0.2605, 0.0894, 0.8492], ["O", 0.0146, 0.0956, 0.6727], ["Ga", 0.6676, 0.5003, 0.7192], ["Ga", 0.5061, 0.2055, 0.8263], ["Ga", 0.3035, 0.7248, 0.7221], ["O", 0.6998, 0.6441, 0.7178], ["O", 0.6205, 0.2673, 0.9637], ["O", 0.6779, 0.4392, 0.8274], ["O", 0.8431, 0.0498, 0.7081], ["Ga", 0.6215, 0.1182, 0.5287], ["O", 0.0638, 0.7206, 0.6361], ["Ga", 0.5953, 0.6339, 0.9274], ["Ga", 0.1605, 0.7214, 0.8567], ["Ga", 0.7278, 0.9872, 0.7328], ["Ga", 0.1815, 0.4988, 0.9044], ["O", 0.6492, 0.2054, 0.8515], ["O", 0.2507, 0.1803, 0.6707], ["O", 0.1813, 0.9749, 0.6306], ["O", 0.5943, 0.9707, 0.5098], ["O", 0.7861, 0.9367, 0.555], ["Ga", 0.6096, 0.3713, 0.7807], ["O", 0.8196, 0.2721, 0.8055], ["Ga", 0.1183, 0.2824, 0.8773], ["Ga", 0.9332, 0.9145, 0.5483], ["O", 0.413, 0.2055, 0.9398], ["O", 0.7292, 0.0172, 0.7851], ["O", 0.099, 0.6306, 0.4687], ["O", 0.8115, 0.1768, 0.6282], ["Ga", 0.275, 0.176, 0.7246], ["O", 0.0724, 0.5562, 0.5643], ["Ga", 0.0911, 0.3155, 0.7797], ["O", 0.507, 0.0578, 0.8078], ["O", 0.2052, 0.061, 0.7501], ["O", 0.2072, 0.8166, 0.7504], ["Ga", 0.4412, 0.9513, 0.8385], ["Ga", 0.6856, 0.7241, 0.6709], ["O", 0.2949, 0.7909, 0.6726], ["Ga", 0.6164, 0.7627, 0.8563], ["O", 0.4011, 0.3484, 0.5529], ["Ga", 0.0727, 0.0737, 0.7799], ["Ga", 0.6825, 0.8639, 0.5271], ["O", 0.4791, 0.3625, 0.8218], ["O", 0.5531, 0.4972, 0.7573], ["O", 0.6681, 0.7471, 0.5623], ["Ga", 0.4069, 0.0552, 0.9313], ["Ga", 0.0089, 0.6691, 0.589], ["O", 0.652, 0.9177, 0.8586], ["Ga", 0.5602, 0.6806, 0.5906], ["O", 0.0415, 0.8564, 0.6882], ["Ga", 0.9322, 0.3257, 0.9199], ["O", 0.1264, 0.3262, 0.5428], ["O", 0.6, 0.0428, 0.7121], ["O", 0.9953, 0.4563, 0.4909], ["O", 0.6878, 0.5153, 0.9466], ["O", 0.8219, 0.5875, 0.7797], ["O", 0.1427, 0.4089, 0.6917], ["Ga", 0.9797, 0.9803, 0.7071], ["Ga", 0.1145, 0.5408, 0.5139], ["O", 0.0531, 0.7948, 0.8291], ["Ga", 0.9471, 0.7233, 0.6816], ["O", 0.5567, 0.5371, 0.5756], ["Ga", 0.2201, 0.9759, 0.4944], ["Ga", 0.9559, 0.5727, 0.7547], ["O", 0.8672, 0.6188, 0.5985], ["O", 0.77, 0.9695, 0.9402], ["O", 0.5315, 0.9862, 0.9416], ["O", 0.585, 0.6539, 0.9824], ["O", 0.5497, 0.8097, 0.6775], ["O", 0.2973, 0.9616, 0.8176], ["O", 0.849, 0.0704, 0.8414], ["Ga", 0.1426, 0.0752, 0.9346], ["O", 0.6104, 0.3087, 0.5654], ["O", 0.9204, 0.2879, 0.9687], ["Ga", 0.6613, 0.374, 0.9327], ["O", 0.0082, 0.9759, 0.5092], ["Ga", 0.7515, 0.5812, 0.8295], ["Ga", 0.2176, 0.5931, 0.7886], ["O", 0.9978, 0.774, 0.9396], ["O", 0.9112, 0.9099, 0.9878], ["O", 0.9275, 0.741, 0.74], ["O", 0.4927, 0.1334, 0.5547], ["O", 0.7906, 0.5399, 0.5342], ["Ga", 0.9157, 0.8994, 0.93], ["Ga", 0.7338, 0.1462, 0.8093], ["O", 0.4437, 0.7652, 0.5996], ["Ga", 0.7163, 0.4853, 0.4928], ["Ga", 0.2713, 0.365, 0.5283], ["O", 0.1172, 0.1282, 0.9841], ["Ga", 0.0532, 0.0611, 0.6211], ["O", 0.6681, 0.5914, 0.4569], ["O", 0.2708, 0.0104, 0.9526], ["O", 0.2912, 0.2354, 0.4999], ["O", 0.9863, 0.4205, 0.7664], ["O", 0.864, 0.6203, 0.8601], ["Ga", 0.5641, 0.0533, 0.6566], ["Ga", 0.0837, 0.3508, 0.5942], ["O", 0.5658, 0.4491, 0.4939], ["Ga", 0.2858, 0.9384, 0.7653], ["O", 0.0012, 0.1999, 0.7675], ["O", 0.0177, 0.0155, 0.9127], ["O", 0.2216, 0.8312, 0.4942], ["O", 0.5997, 0.22, 0.778], ["O", 0.9442, 0.7647, 0.553], ["Ga", 0.3498, 0.124, 0.5358], ["Ga", 0.3991, 0.3446, 0.9199], ["O", 0.4737, 0.8057, 0.8427], ["O", 0.4468, 0.7215, 0.7468], ["O", 0.908, 0.3078, 0.7005], ["O", 0.2431, 0.5625, 0.9487], ["O", 0.2514, 0.4932, 0.5055], ["Ga", 0.3124, 0.356, 0.8273], ["O", 0.1035, 0.0741, 0.8325], ["O", 0.8195, 0.7817, 0.6655], ["O", 0.5177, 0.1927, 0.6476], ["Ga", 0.4699, 0.2511, 0.592], ["O", 0.9779, 0.4155, 0.6254], ["O", 0.7908, 0.3567, 0.9003], ["O", 0.0664, 0.1882, 0.5942], ["O", 0.8749, 0.8728, 0.8771], ["Ga", 0.7511, 0.3211, 0.8513], ["O", 0.4442, 0.6317, 0.9073], ["O", 0.8286, 0.8103, 0.8066], ["O", 0.6452, 0.6909, 0.8031], ["O", 0.4773, 0.3813, 0.624], ["Ga", 0.6052, 0.4715, 0.6249], ["O", 0.8799, 0.3423, 0.5608], ["O", 0.6813, 0.8448, 0.7404], ["Ga", 0.2606, 0.4331, 0.7305], ["O", 0.0104, 0.9485, 0.7602], ["Ga", 0.5063, 0.0882, 0.753], ["Ga", 0.0519, 0.7943, 0.7707], ["O", 0.9868, 0.1985, 0.5036], ["O", 0.2182, 0.3824, 0.6116], ["O", 0.784, 0.3497, 0.4822], ["Ga", 0.7826, 0.0366, 0.5986], ["Ga", 0.9203, 0.3354, 0.5083], ["O", 0.6099, 0.1575, 0.4761], ["O", 0.4211, 0.9862, 0.6487], ["O", 0.2711, 0.7521, 0.8921], ["Ga", 0.6435, 0.9255, 0.9166], ["O", 0.6239, 0.6256, 0.6372], ["Ga", 0.5262, 0.4217, 0.544], ["O", 0.9747, 0.2318, 0.8791], ["O", 0.6323, 0.6021, 0.8707], ["O", 0.42, 0.1873, 0.7303], ["Ga", 0.4291, 0.834, 0.6445], ["O", 0.348, 0.2064, 0.8302], ["Ga", 0.8587, 0.4734, 0.5888], ["O", 0.1549, 0.3215, 0.8282], ["Ga", 0.9784, 0.0835, 0.8665], ["Ga", 0.3831, 0.6914, 0.8584], ["Ga", 0.4889, 0.3242, 0.674], ["O", 0.9552, 0.5645, 0.6987], ["O", 0.3732, 0.0227, 0.494], ["O", 0.4275, 0.9445, 0.7449], ["Ga", 0.2428, 0.3334, 0.6584], ["O", 0.7349, 0.3881, 0.7468], ["O", 0.2962, 0.3966, 0.8835], ["Ga", 0.8829, 0.1774, 0.6743], ["O", 0.261, 0.588, 0.7333], ["O", 0.2143, 0.293, 0.75], ["O", 0.277, 0.4568, 0.7881], ["Ga", 0.5162, 0.6262, 0.7817], ["O", 0.1503, 0.0816, 0.4612], ["O", 0.3772, 0.7842, 0.9731], ["Ga", 0.3286, 0.6903, 0.9382], ["O", 0.3811, 0.032, 0.8786], ["O", 0.6358, 0.7736, 0.9111], ["O", 0.3929, 0.3945, 0.9716], ["O", 0.7414, 0.1417, 0.5595], ["Ga", 0.0993, 0.1738, 0.5401], ["O", 0.941, 0.987, 0.5983], ["O", 0.1968, 0.163, 0.8942], ["Ga", 0.9974, 0.429, 0.6786], ["Ga", 0.8063, 0.6853, 0.5481], ["Ga", 0.7869, 0.9348, 0.8339], ["Ga", 0.7727, 0.7294, 0.7622], ["Ga", 0.5375, 0.4824, 0.8554], ["Ga", 0.9152, 0.7525, 0.8489], ["Ga", 0.7517, 0.2757, 0.5864], ["O", 0.6024, 0.4244, 0.6804], ["Ga", 0.8714, 0.3234, 0.7555], ["O", 0.0782, 0.3897, 0.9128], ["Ga", 0.1546, 0.8355, 0.6528], ["O", 0.4484, 0.5797, 0.8273], ["O", 0.7718, 0.7697, 0.4981], ["O", 0.7428, 0.4103, 0.6156], ["O", 0.2722, 0.7025, 0.8183], ["O", 0.5339, 0.3959, 0.8997], ["Ga", 0.3041, 0.0766, 0.6336], ["O", 0.2026, 0.0632, 0.5401], ["O", 0.1364, 0.5765, 0.8634], ["Ga", 0.5313, 0.8413, 0.7296]]}, "definitions": "The barrier for holes is the channel's valence edge less the insulator's, and that for electrons is the insulator's conduction edge less the channel's. By our own rule, the glass's valence edge passes over one filled level for every 20 anions, which in oxides usually puts it 0.2 to 0.7 eV under the highest, and with nitrogen can put it further. Its conduction edge passes over up to as many empty levels that are spread over fewer than ten atoms.", "run_times": ["r²SCAN and HSE06 on the channel's crystal in our DFT code (8 atoms): 64 s on 16 vCPUs (AMD EPYC).", "melt, quench and vibrations of the glass with PET-MAD, 6 runs (125 atoms): 2,142 to 2,286 s each on 4 vCPUs (AMD EPYC).", "r²SCAN relaxation of the glass in our DFT code, 6 runs (125 atoms): 135 to 645 s each on 16 vCPUs (AMD EPYC, Intel Xeon).", "levels of the glass in our DFT code, once with HSE06 and twice with dielectric-dependent PBE0, 6 runs (125 atoms): 434 to 827 s each on 16 vCPUs (AMD EPYC).", "melt and quench of the insulator on the channel with PET-MAD, 10 runs (285 atoms): 705 to 1,289 s each on 16 vCPUs (AMD EPYC, Intel Xeon).", "r²SCAN relaxation of the stack in our DFT code, 10 runs (285 atoms): 367 to 1,339 s each on 16 vCPUs (AMD EPYC, Intel Xeon)."]}